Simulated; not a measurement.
{"formula": "Nb5Rh", "space_group": "Cmmm", "property": "electric field gradients and quadrupole couplings", "method": {"name": "r²SCAN", "program": "dft", "known_error": "In our tests on 74 crystals, 83 quadrupole couplings of various elements lay typically 10% from the measured ones, and within 25% four times in five, though small ones can be far off."}, "notes": ["The gradients are for atoms at rest. Vzz is the tensor's principal value of largest size. A coupling is the size of eQVzz/h, for the isotope's tabulated quadrupole moment Q (Stone, IAEA, INDC(NDS)-0833, 2021). A site's number counts its element's sites in the structure's order."], "caution": "Some of these results are doubtful; see the notes after them.", "structure": {"cell": {"a": 4.569, "b": 9.82, "c": 4.599}, "sites": [["Nb", "2a", 0, 0, 0], ["Nb", "4i", 0, 0.3344, 0], ["Nb", "4j", 0, 0.1641, 0.5], ["Rh", "2c", 0.5, 0, 0.5]], "relaxed_in": "r²SCAN", "starting_structure": "a calculated one from the Alexandria database"}, "values": {"sites": {"Nb1": {"Vzz_1e21_V_per_m2": -8.77, "asymmetry": 0.06, "Vzz_axis": "along b", "isotope": "93Nb", "quadrupole_coupling_size_MHz": 67.8, "highest_NQR_line_MHz": 11.3}, "Nb2": {"Vzz_1e21_V_per_m2": 1.18, "asymmetry": 0.96, "Vzz_axis": "along a", "isotope": "93Nb", "quadrupole_coupling_size_MHz": 9.15, "highest_NQR_line_MHz": 1.4}, "Nb3": {"Vzz_1e21_V_per_m2": 3.73, "asymmetry": 0.61, "Vzz_axis": "along b", "isotope": "93Nb", "quadrupole_coupling_size_MHz": 28.8, "highest_NQR_line_MHz": 4.66}, "Rh": {"Vzz_1e21_V_per_m2": 4.66, "asymmetry": 0.95}}}, "ground_state": {"method": "r²SCAN", "program": "dft", "energy_above_hull_meV_per_atom": 29, "magnetic_order": "none"}, "notes_on_the_results": {"notes": ["By Löwdin's projections, Nb1's d orbitals hold 4.50 electrons, and dxy + dx²−y² − (dxz + dyz)/2 − dz² is +0.01, with z along the axis of Vzz; Nb2's d orbitals hold 4.26 electrons, and dxy + dx²−y² − (dxz + dyz)/2 − dz² is −0.12, with z along the axis of Vzz; Nb3's d orbitals hold 4.28 electrons, and dxy + dx²−y² − (dxz + dyz)/2 − dz² is −0.01, with z along the axis of Vzz. These counts move charge from anions to cations, so they compare only between sites with like neighbours, and to about 0.03 electron. A positive imbalance makes Vzz more positive, but uneven p orbitals, which aren't counted, often outweigh it.", "At Rh, a coarser mesh of k-points may change the gradient by up to a quarter, or by 0.04 × 10²¹ V/m² where it is small.", "Where the asymmetry is near 1, Vzz's sign and axis say little."]}, "run_times": {"this_property": ["r²SCAN single point with electric field gradients (6 atoms, 3,888 k-points): 17 s on 16 vCPUs (AMD EPYC).", "r²SCAN single point with electric field gradients (6 atoms, 1,890 k-points): 21 s on 4 vCPUs (Intel Xeon).", "r²SCAN single point (6 atoms, 900 k-points): 18 s on 4 vCPUs (Intel Xeon).", "Together these used 7.1 vCPU-minutes."]}}